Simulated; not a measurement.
{"formula": "C8H10KNO6S", "space_group": "P-1", "property": "band gap under pressure", "method": {"name": "r²SCAN+rVV10, from cells of slightly less and more volume with the shape and atoms relaxed, at 0 K", "program": "dft", "known_error": "In our tests of r²SCAN on nine mostly stiff crystals without moments, the gap's dE/d ln V was on average 1.0 eV from the measured one and its dE/dP 7 meV per GPa, though a soft crystal's error per GPa can be many times that."}, "notes": ["Its molecules, chains or layers are only weakly bound to one another, so the modulus, and any slope per GPa, is rough.", "The remaining notes are on the crystal's structure and ground state.", "The gap in r²SCAN+rVV10 is typically 20 to 30% too narrow, by our tests."], "structure": {"cell": {"a": 6.724, "b": 6.882, "c": 12.021, "alpha": 88.08, "beta": 81.43, "gamma": 78.88}, "sites": [["K", "2i", 0.2042, 0.2073, 0.0529], ["C", "2i", 0.1007, 0.6392, 0.3375], ["C", "2i", 0.1075, 0.7026, 0.4448], ["C", "2i", 0.2792, 0.6059, 0.2605], ["C", "2i", 0.2925, 0.7319, 0.4755], ["C", "2i", 0.3809, 0.8878, 0.7589], ["C", "2i", 0.4399, 0.8317, 0.6372], ["C", "2i", 0.4639, 0.633, 0.2895], ["C", "2i", 0.4715, 0.6954, 0.3972], ["O", "2i", 0.0429, 0.8433, 0.1031], ["O", "2i", 0.1133, 0.1249, 0.2794], ["O", "2i", 0.2095, 0.591, 0.9636], ["O", "2i", 0.2729, 0.5383, 0.1532], ["O", "2i", 0.3809, 0.1853, 0.4101], ["O", "2i", 0.4065, 0.8064, 0.0408], ["N", "2i", 0.285, 0.7967, 0.5854], ["H", "2i", 0.0316, 0.2705, 0.4949], ["H", "2i", 0.0411, 0.3851, 0.6873], ["H", "2i", 0.1276, -0.0166, 0.2709], ["H", "2i", 0.1429, 0.8184, 0.6333], ["H", "2i", 0.216, 0.1419, 0.3281], ["H", "2i", 0.2172, 0.9402, 0.7823], ["H", "2i", 0.4263, 0.7573, 0.8102], ["H", "2i", 0.3862, 0.2828, 0.5787], ["H", "2i", 0.3996, 0.3957, 0.7728], ["H", "2i", 0.4637, 1.0012, 0.7779], ["S", "2i", 0.2306, 0.7097, 0.0567]], "relaxed_in": "r²SCAN+rVV10", "starting_structure": "a measured one from the Crystallography Open Database"}, "values": {"gap_slope_with_pressure_meV_per_GPa": -68.8, "gap_slope_with_log_volume_eV": 1.27, "least_direct_gap_slope_with_log_volume_eV": 1.23, "hydrostatic_bulk_modulus_GPa": 18.4}, "ground_state": {"method": "r²SCAN+rVV10", "program": "dft", "energy_above_hull_meV_per_atom": 157, "band_gap_eV": 3.86, "magnetic_order": "none"}, "notes_on_the_results": {"notes": ["With 2% less and more volume (steps of 0.02 in ln V), and the shape and atoms relaxed, the pressure changes by +0.39 and −0.34 GPa, which is a bulk modulus of 18.4 GPa. Each 1% of volume changes a by 0.28%, b by 0.38% and c by 0.27%, and the angles too.", "The r²SCAN+rVV10 gap changes by −25 meV when squeezed and by +25 meV when stretched, so dE/d ln V is 1.27 eV and dE/dP is −68.8 meV per GPa.", "The least direct gap changes by −25 meV when squeezed and by +25 meV when stretched, so its dE/d ln V is 1.23 eV and its dE/dP is −67.1 meV per GPa."]}, "run_times": {"this_property": ["r²SCAN+rVV10 relaxation in a fixed cell, 11 runs (54 atoms, 90 k-points): from 28 s (1 step) to 2.2 min (11 steps) on 16 vCPUs, summing to 14 min.", "r²SCAN+rVV10 single point with band energies, 3 runs (54 atoms, bands at 64 k-points): from 22 s to 24 s (both of those: 24 k-points) on 16 vCPUs (AMD EPYC), summing to 68 s.", "Together these used 4.0 vCPU-hours."]}}